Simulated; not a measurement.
{"formula": "Cu2Ag3Au4", "space_group": "C2/m", "property": "Bader charges", "method": {"name": "r²SCAN, with Bader's analysis of the density", "program": "our DFT code", "known_error": "In our tests on over 100 crystals, our DFT code's and VASP's mean charges of an element differed by 0.01 e in the median, and by about 0.3 e at most, in perchlorates, where our DFT code's match a calculation with all the electrons."}, "notes": ["A Bader charge is not an oxidation state: in a salt it's usually smaller, and in an alloy it also counts how the atoms share the space.", "Our own script averages the atoms' charges, and gives any maximum of the density on a bond between two like atoms of a non-metal or metalloid to those atoms.", "Electrons between the atoms, as in an electride, count as an atom's unless the density has a maximum there.", "The values leave out spin–orbit coupling."], "structure": {"cell": {"a": 8.939, "b": 3.95, "c": 8.605, "beta": 106.46}, "sites": [["Cu", "4i", 0.3323, 0, 0.7791], ["Ag", "2a", 0, 0, 0], ["Ag", "4i", 0.3327, 0, 0.4449], ["Au", "4i", 0.0041, 0, 0.3269], ["Au", "4i", 0.3293, 0, 0.1131]], "relaxed_in": "r²SCAN", "starting_structure": "a calculated one from the Alexandria database"}, "values": {"mean_charges_e": {"Cu": 0.34, "Ag": 0.16, "Au": -0.29}, "mean_basin_volumes_Å3": {"Cu": 12.1, "Ag": 15.5, "Au": 18.7}}, "ground_state": {"method": "r²SCAN", "program": "our DFT code", "energy_above_hull_meV_per_atom": 51, "magnetic_order": "none"}, "run_times": {"this_property": ["Our DFT code, r²SCAN single point with Bader charges (9 atoms, 576 k-points): 20 s on 16 vCPUs (Intel Xeon)."]}}